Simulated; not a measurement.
{"material": "amorphous Zr₅₆Zn₃₅Al₉ oxide", "family": "optical oxide films and glasses", "design": {"base": "Zr", "second": "Zn", "second_percent": 35, "third": "Al", "third_percent": 9, "fourth": null, "fourth_percent": 0}, "nominal_atomic_percent": {"Al": 3.45, "O": 61.61, "Zn": 13.44, "Zr": 21.5}, "method": "One cell of this glass, which learned potentials quenched from the melt and DFT then relaxed. One cell's values scatter about the glass's. Springs kept the hot anions from pairing. So fast a quench leaves more disorder than a real glass has, and the composition may really crystallise or unmix. VASP then calculated the cells in r²SCAN+rVV10 at one k-point, without spin. A cell counts as relaxed if no force is over 0.15 eV/Å. A learned potential proposes how the ions follow a strain or a field, and directions in which it slides are pinned. That can leave one cell's modulus a fifth too high. The moduli are Voigt's averages, an upper bound. Neighbours are counted within 1.32 times the cation's usual distance to its three nearest anions, and their means are over the cations. The mean bond length averages each kind of bond's median. The formation energy is from the elements' crystals and molecules, whose runs had their own cutoff and k-meshes, with no correction. The electrons' responses are plain r²SCAN's. The spectrum is of independent electrons on a finer mesh, with the empty bands raised by HSE06's shift. Tauc's line is fitted where α is 30,000 to 200,000 per cm, and no gap is given where it ends well below the cells' lowest transitions. The index is at 633 nm, from ε∞ in a finite field, with that spectrum's dispersion.", "check_against_measurements": {"summary": "Against measurements on dense films and bulk glasses of oxides and oxynitrides, this method's mean error, and its root-mean-square error in a change, were: density 1% low and 5% (45 cases); Young's modulus 18% low and 21% (29 cases); index 1% high and 3% (34 cases); dielectric constant κ 3% low and 37% (76 cases); Tauc gap 13% low and 23% (31 cases, and 1 with no value). Over amorphous materials of all sorts, they were 1% high and 2% for 50 bond lengths, and 1% high and 13% for 53 coordination numbers. No formation energy or thermal conductivity was compared.", "properties": {"density": {"bar": "met", "least_change_taken_as_resolved": "12%"}, "Young's modulus": {"bar": "missed, with an error in a change of 21% (23% among films), against a bar of 11% and 64% for predicting no change", "least_change_taken_as_resolved": "26%"}, "refractive index": {"bar": "missed, with an error in a change of 4.1% among films, against a bar of 3.5% and 19% for predicting no change", "least_change_taken_as_resolved": "7%"}, "dielectric constant κ": {"bar": "missed, with an error in a change of 37% (45% among films), against a bar of 15% and 90% for predicting no change", "least_change_taken_as_resolved": "57%"}, "Tauc gap": {"bar": "missed, with an error in a change of 23%, against a bar of 9% and 39% for predicting no change", "least_change_taken_as_resolved": "26%"}, "mean bond length": {"bar": "missed, with an error in a change of 2.7% among films, against a bar of 2% and 22% for predicting no change", "least_change_taken_as_resolved": "4%"}, "mean coordination number": {"bar": "missed, with an error in a change of 13% (15% among films), against a bar of 10% and 69% for predicting no change", "least_change_taken_as_resolved": "17%"}}}, "known_limit": "In the comparison with measurements, five of nine films with much La or Zr had a calculated κ of 1.6 to 1.8 times the measured one, though two of LaLuO₃ had a third too little. So a rise in κ that comes from adding either may not be real.", "atoms_in_the_cell": {"Al": 2, "O": 61, "Zn": 14, "Zr": 22}, "density_g_per_cm3": 5.537, "youngs_modulus_gpa": 152.922, "mean_coordination": 5.658, "mean_bond_length_angstrom": 2.075, "formation_energy_ev_per_atom": -3.073, "bulk_modulus_gpa": 147.982, "shear_modulus_gpa": 57.586, "failures": [], "structure_from_the_learned_potential": {"cubic_cell_side_angstrom": 10.588, "positions_angstrom": {"Al": [[3.638, 2.975, 3.211], [9.711, 5.551, 1.776]], "O": [[6.364, 0.561, 5.891], [7.855, 5.463, 8.991], [4.096, 8.86, 1.211], [2.646, 3.726, 10.114], [3.102, 6.767, 6.985], [8.982, 9.846, 0.986], [5.682, 6.225, 7.201], [9.268, 0.002, 5.779], [7.742, 0.079, 3.136], [9.128, 7.194, 1.405], [0.28, 7.03, 9.201], [0.521, 5.304, 2.898], [3.931, 9.147, 3.895], [0.103, 4.882, 0.262], [8.379, 7.939, 9.602], [9.555, 8.022, 3.981], [4.922, 3.685, 2.18], [6.124, 4.893, 4.995], [0.01, 2.118, 1.718], [10.576, 2.36, 9.651], [3.255, 4.187, 4.486], [4.684, 8.852, 6.825], [7.124, 2.54, 3.322], [10.39, 7.333, 6.483], [2.286, 3.233, 2.096], [7.787, 0.254, 8.783], [5.422, 6.172, 10.003], [1.777, 9.734, 6.335], [0.345, 1.796, 6.961], [7.67, 8.349, 6.929], [8.38, 5.811, 6.234], [3.295, 1.655, 6.677], [1.536, 7.136, 4.486], [3.457, 6.282, 1.869], [2.609, 1.129, 9.325], [1.055, 8.271, 1.252], [4.385, 1.388, 3.568], [8.096, 2.231, 0.425], [5.18, 3.295, 9.889], [9.859, 1.87, 4.181], [7.792, 3.014, 8.504], [6.67, 8.282, 1.306], [5.162, 3.613, 7.089], [8.212, 4.808, 0.969], [2.983, 6.281, 9.759], [0.371, 4.267, 5.304], [8.091, 3.078, 5.974], [10.178, 4.734, 8.132], [1.852, 2.024, 4.398], [0.145, 9.974, 9.127], [4.242, 6.73, 4.568], [8.732, 5.27, 3.433], [2.576, 4.237, 7.542], [6.684, 7.928, 3.913], [5.691, 8.916, 9.277], [2.85, 0.671, 1.148], [5.892, 0.51, 0.632], [3.041, 8.919, 9.237], [5.117, 0.84, 8.645], [1.202, 10.124, 3.611], [6.027, 5.927, 1.902]], "Zn": [[9.863, 3.39, 6.715], [1.852, 10.155, 8.209], [6.016, 1.181, 2.432], [9.258, 8.753, 5.832], [9.787, 0.935, 8.469], [6.668, 7.073, 5.642], [2.986, 10.526, 2.904], [7.267, 9.6, 10.422], [2.473, 5.757, 3.431], [2.676, 7.674, 0.532], [0.794, 8.35, 3.126], [4.583, 1.11, 5.481], [8.984, 1.08, 1.726], [1.911, 3.017, 6.144]], "Zr": [[10.151, 6.072, 4.856], [7.986, 1.402, 4.848], [8.135, 8.702, 2.684], [9.112, 3.753, 9.954], [0.631, 0.532, 5.259], [1.34, 5.208, 9.17], [4.082, 10.339, 10.31], [6.374, 9.862, 7.493], [4.164, 5.215, 6.05], [9.156, 6.787, 8.003], [0.577, 3.195, 3.36], [3.749, 2.645, 8.398], [6.631, 1.838, 9.712], [4.315, 4.858, 0.563], [6.829, 4.514, 3.186], [10.237, 8.588, 10.472], [4.403, 7.413, 8.534], [7.275, 6.524, 0.212], [7.033, 4.424, 7.129], [4.959, 7.707, 2.698], [3.06, 8.288, 5.541], [1.6, 2.128, 0.402]]}}, "structure_relaxed_by_dft": {"cubic_cell_side_angstrom": 10.583, "positions_angstrom": {"Al": [[3.641, 2.972, 3.201], [9.72, 5.545, 1.776]], "O": [[6.35, 0.562, 5.89], [7.843, 5.46, 9.0], [4.099, 8.871, 1.218], [2.648, 3.722, 10.096], [3.106, 6.759, 6.988], [8.985, 9.843, 0.993], [5.683, 6.221, 7.203], [9.252, 10.581, 5.772], [7.731, 0.084, 3.134], [9.128, 7.184, 1.404], [0.27, 7.019, 9.202], [0.53, 5.305, 2.903], [3.926, 9.147, 3.905], [0.108, 4.874, 0.27], [8.372, 7.946, 9.605], [9.54, 7.999, 3.978], [4.92, 3.691, 2.177], [6.13, 4.902, 4.996], [0.001, 2.137, 1.712], [10.574, 2.365, 9.638], [3.258, 4.175, 4.483], [4.685, 8.845, 6.818], [7.105, 2.538, 3.325], [10.393, 7.334, 6.497], [2.287, 3.236, 2.089], [7.794, 0.254, 8.767], [5.417, 6.18, 9.998], [1.78, 9.73, 6.324], [0.344, 1.778, 6.953], [7.669, 8.339, 6.937], [8.377, 5.808, 6.226], [3.29, 1.658, 6.678], [1.534, 7.124, 4.502], [3.466, 6.284, 1.873], [2.611, 1.133, 9.316], [1.056, 8.265, 1.26], [4.38, 1.386, 3.551], [8.085, 2.238, 0.424], [5.19, 3.306, 9.878], [9.844, 1.871, 4.162], [7.804, 3.008, 8.492], [6.667, 8.282, 1.308], [5.163, 3.611, 7.079], [8.216, 4.803, 0.986], [2.977, 6.281, 9.764], [0.371, 4.253, 5.31], [8.087, 3.078, 5.968], [10.163, 4.732, 8.129], [1.85, 2.008, 4.391], [0.158, 9.974, 9.138], [4.241, 6.721, 4.563], [8.743, 5.25, 3.438], [2.575, 4.245, 7.534], [6.68, 7.927, 3.913], [5.684, 8.922, 9.27], [2.824, 0.659, 1.142], [5.885, 0.515, 0.618], [3.042, 8.914, 9.228], [5.115, 0.853, 8.628], [1.176, 10.117, 3.601], [6.034, 5.924, 1.898]], "Zn": [[9.855, 3.376, 6.735], [1.855, 10.161, 8.198], [6.014, 1.179, 2.42], [9.247, 8.738, 5.823], [9.773, 0.926, 8.469], [6.67, 7.054, 5.635], [2.971, 10.516, 2.904], [7.267, 9.594, 10.412], [2.476, 5.757, 3.429], [2.682, 7.675, 0.539], [0.787, 8.33, 3.136], [4.565, 1.102, 5.462], [8.972, 1.088, 1.737], [1.91, 3.024, 6.133]], "Zr": [[10.148, 6.058, 4.865], [7.977, 1.4, 4.849], [8.132, 8.699, 2.68], [9.109, 3.755, 9.962], [0.62, 0.527, 5.25], [1.344, 5.207, 9.146], [4.073, 10.335, 10.301], [6.371, 9.854, 7.483], [4.165, 5.213, 6.041], [9.14, 6.794, 8.002], [0.583, 3.196, 3.358], [3.751, 2.648, 8.392], [6.633, 1.835, 9.69], [4.312, 4.852, 0.549], [6.834, 4.513, 3.18], [10.238, 8.583, 10.472], [4.405, 7.405, 8.534], [7.276, 6.516, 0.219], [7.03, 4.42, 7.126], [4.955, 7.706, 2.699], [3.054, 8.284, 5.548], [1.595, 2.131, 0.395]]}}, "run_times": ["melt and quench on the learned potential PET-MAD-S 1.6 (with VASP's single points, to correct its pressure), 6 runs (99 to 104 atoms): 7,031 to 8,673 s each on 4 vCPUs (AMD EPYC).", "r²SCAN+rVV10 relaxation in VASP, 6 runs (99 to 104 atoms): 533 to 2,973 s each on 16 vCPUs (AMD EPYC, Intel Xeon).", "r²SCAN response to a field in VASP, 4 runs (99 to 104 atoms): 1,298 to 2,449 s each on 16 vCPUs (AMD EPYC, Intel Xeon).", "r²SCAN+rVV10 force constants in VASP, 4 runs (99 to 104 atoms): 740 to 1,743 s each on 16 vCPUs (AMD EPYC).", "r²SCAN+rVV10 elastic constants in VASP, 6 runs (99 to 104 atoms): 1,644 to 9,402 s each on 16 vCPUs (AMD EPYC, Intel Xeon).", "HSE06 levels in VASP, 4 runs (99 to 104 atoms): 237 to 321 s each on 16 vCPUs (AMD EPYC).", "r²SCAN optical spectrum in VASP, 4 runs (99 to 104 atoms): 753 to 993 s each on 16 vCPUs (AMD EPYC, Intel Xeon)."]}